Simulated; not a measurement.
{"formula": "CuMg2Se3", "space_group": "P6_3/mcm", "property": "phonon spectrum", "method": {"name": "harmonic phonons by finite displacements in r²SCAN", "program": "Our DFT code for the forces and phonopy 4.13 for the interpolation, with our own scripts for the force constants and sums", "known_error": "In our tests of r²SCAN, 11 of 136 crystals with a measured structure had an imaginary mode, and in 7 crystals whose lowest mode was at 20i to 73i cm⁻¹, VASP's lay within 9 cm⁻¹ of it."}, "notes": ["The force constants are from frozen waves at 4 distinct wavevectors, on a superlattice that is at least 13 Å across. The softest waves were calculated again with more k-points.", "The electrons are smeared by 0.15 eV, which weakens any anomaly that comes from the Fermi surface.", "The zone's boundary is listed only where a wave doubles the cell.", "In a metal an imaginary mode can depend on the functional: in our test on a compound without moments, one of about 70i cm⁻¹ in r²SCAN was a real 75 in PBEsol.", "The k-points can move a metal's low modes far: in our tests a denser mesh raised one by half in one metal, and made a large imaginary one real in another.", "The dispersion's lines are in the reciprocal axes of the conventional cell, and run from Γ up to the wave that doubles the primitive cell. A point with * is interpolated, which is least sure for the lowest branches, and can make a real mode imaginary.", "A negative frequency is an imaginary one."], "caution": "Some of these results are doubtful; see the notes after them.", "values": {"has_imaginary_modes": true, "most_imaginary_frequency_cm-1": -31, "most_imaginary_at": "M", "highest_frequency_cm-1": 261, "optical_frequencies_at_gamma_cm-1": [55, 75, 75, 75, 102, 102, 108, 109, 109, 127, 127, 127, 127, 156, 160, 168, 168, 187, 193, 195, 195, 201, 202, 202, 219, 225, 225, 258, 258, 258, 258, 260, 260], "frequencies_at_zone_boundary_cm-1": {"M": [-31, 47, 56, 60, 67, 72, 84, 90, 92, 95, 102, 105, 109, 112, 114, 116, 129, 129, 165, 185, 186, 186, 188, 199, 203, 207, 208, 213, 229, 230, 250, 252, 252, 257, 260, 261], "L": [47, 47, 56, 56, 74, 74, 83, 83, 90, 90, 95, 95, 114, 114, 131, 131, 138, 138, 179, 179, 182, 182, 189, 189, 204, 204, 219, 219, 233, 233, 240, 240, 252, 252, 255, 255], "A": [50, 50, 50, 50, 60, 60, 103, 103, 103, 103, 113, 113, 116, 116, 116, 116, 129, 129, 188, 188, 188, 188, 195, 195, 218, 218, 218, 218, 233, 233, 244, 244, 259, 259, 259, 259]}, "dispersion_cm-1": {"(ζ, 0, 0)": {"ζ = 0": [0, 0, 0, 55, 75, 75, 75, 102, 102, 108, 109, 109, 127, 127, 127, 127, 156, 160, 168, 168, 187, 193, 195, 195, 201, 202, 202, 219, 225, 225, 258, 258, 258, 258, 260, 260], "ζ = 1/4*": [-24, 29, 51, 63, 73, 73, 73, 99, 103, 105, 106, 107, 112, 113, 114, 117, 142, 150, 166, 178, 186, 192, 195, 198, 201, 202, 204, 217, 228, 229, 253, 256, 256, 258, 260, 260], "ζ = 1/2": [-31, 47, 56, 60, 67, 72, 84, 90, 92, 95, 102, 105, 109, 112, 114, 116, 129, 129, 165, 185, 186, 186, 188, 199, 203, 207, 208, 213, 229, 230, 250, 252, 252, 257, 260, 261]}, "(ζ, ζ, 0)": {"ζ = 0": [0, 0, 0, 55, 75, 75, 75, 102, 102, 108, 109, 109, 127, 127, 127, 127, 156, 160, 168, 168, 187, 193, 195, 195, 201, 202, 202, 219, 225, 225, 258, 258, 258, 258, 260, 260], "ζ = 1/3*": [30, 45, 57, 57, 64, 71, 71, 77, 77, 89, 100, 109, 109, 119, 120, 120, 132, 132, 165, 178, 185, 188, 192, 192, 207, 209, 209, 214, 214, 237, 251, 251, 254, 254, 261, 261], "ζ = 1/2": [-31, 47, 56, 60, 67, 72, 84, 90, 92, 95, 102, 105, 109, 112, 114, 116, 129, 129, 165, 185, 186, 186, 188, 199, 203, 207, 208, 213, 229, 230, 250, 252, 252, 257, 260, 261]}, "(0, 0, ζ)": {"ζ = 0": [0, 0, 0, 55, 75, 75, 75, 102, 102, 108, 109, 109, 127, 127, 127, 127, 156, 160, 168, 168, 187, 193, 195, 195, 201, 202, 202, 219, 225, 225, 258, 258, 258, 258, 260, 260], "ζ = 1/4*": [25, 25, 49, 57, 68, 68, 80, 102, 102, 107, 107, 114, 120, 120, 122, 122, 144, 147, 176, 176, 190, 194, 194, 199, 208, 208, 210, 224, 224, 228, 251, 255, 258, 258, 260, 260], "ζ = 1/2": [50, 50, 50, 50, 60, 60, 103, 103, 103, 103, 113, 113, 116, 116, 116, 116, 129, 129, 188, 188, 188, 188, 195, 195, 218, 218, 218, 218, 233, 233, 244, 244, 259, 259, 259, 259]}}, "density_of_states": {"bin_width_cm-1": 20, "percent_of_modes": [1, 1, 7, 9, 10, 13, 7, 2, 4, 13, 10, 7, 16, 0], "percent_imaginary": 0.9}, "mean_frequency_cm-1": null, "zero_point_energy_meV_per_atom": null, "vibrational_entropy_J_per_K_mol_atoms": null, "isochoric_heat_capacity_J_per_K_mol_atoms": null}, "structure": {"cell": {"a": 6.561, "c": 6.828}, "sites": [["Cu", "2a", 0, 0, 0.25], ["Mg", "4d", "1/3", "2/3", 0], ["Se", "6g", 0.3506, 0, 0.25]], "relaxed_in": "r²SCAN", "starting_structure": "a calculated one from the Alexandria database"}, "ground_state": {"method": "r²SCAN", "program": "our DFT code", "energy_above_hull_meV_per_atom": 112, "magnetic_order": "none"}, "notes_on_the_results": {"notes": ["There are imaginary modes at 1 of the 4 wavevectors that were calculated. The lowest calculated mode is 31i cm⁻¹ at M. It has 69% of its kinetic energy on Se, 16% on Mg and 15% on Cu, and moves the atoms mostly perpendicular to c. So the crystal, as calculated, would distort at 0 K, unless zero-point motion prevents it. Heat can make such a structure stable, which harmonic phonons can't show.", "The sums over the modes don't count as values, since they need every mode to be real. With every imaginary mode, which is 0.9% of all, taken as a real one of the same size, the sums over the zone give a mean frequency of 155 cm⁻¹, a zero-point energy of 28.8 meV per atom, and at 298 K an entropy of 36.4 and a heat capacity of 23.6 J/(K·mol of atoms)."]}, "run_times": {"this_property": ["Our DFT code, r²SCAN single point (12 atoms, 384 k-points): 57 s on 4 vCPUs (Intel Xeon).", "Our DFT code, r²SCAN single point, 26 runs: from 19 s (12 atoms, 384 k-points) to 3.5 min (24 atoms, 500 k-points) on 16 vCPUs, summing to 46 min.", "phonopy, phonon spectrum and thermal properties from given force constants (12 atoms): 2 s on 4 vCPUs (AMD EPYC).", "phonopy, phonon density of states from given force constants (12 atoms): 2 s on 4 vCPUs (AMD EPYC).", "phonopy, phonon dispersion from given force constants (12 atoms): 2 s on 4 vCPUs (AMD EPYC).", "Together these used 12 vCPU-hours."]}}